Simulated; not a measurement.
{"material": "amorphous Si₈₃Zr₁₂La₅ oxide", "nominal_atomic_percent": {"La": 1.68, "O": 66.39, "Si": 27.9, "Zr": 4.03}, "how_its_cells_were_made": "The learned potential PET-MAD-S 1.6 cooled 6 melts of about 101 atoms (starting temperature 4100 to 4400 K) at 90 to 98 K/ps, with its pressure corrected to DFT's, to 45% of their starting temperature, and then to 300 K in a few ps. VASP, in r²SCAN+rVV10 without spin, then relaxed each glass's atoms and volume at 0 K. Springs kept the hot anions from pairing. So fast a quench leaves more disorder than a real glass has, and the composition may really crystallise or unmix.", "cell": "Number 3 of 6. One cell's values scatter about the glass's.", "atoms_in_the_cell": {"La": 2, "O": 67, "Si": 28, "Zr": 4}, "structure": {"method": "A learned potential's quench, last relaxed in r²SCAN+rVV10 by our DFT code.", "cubic_cell_side_angstrom": 11.673, "positions_angstrom": {"La": [[7.96, 6.31, 3.41], [2.02, 10.75, 2.61]], "O": [[3.66, 2.31, 4.38], [10.61, 0.98, 11.47], [3.86, 0.47, 2.3], [2.73, 2.93, 11.08], [2.68, 6.1, 10.81], [3.52, 3.04, 1.87], [8.81, 2.85, 11.62], [9.21, 10.31, 4.36], [1.88, 1.8, 6.27], [9.95, 4.96, 1.0], [11.2, 7.22, 1.06], [0.77, 0.66, 1.78], [1.62, 8.9, 1.5], [1.7, 1.66, 8.96], [4.84, 4.64, 6.34], [4.4, 1.23, 6.78], [8.22, 3.82, 2.47], [4.84, 5.52, 9.35], [5.68, 4.8, 3.26], [5.3, 6.99, 7.25], [3.13, 5.55, 2.71], [3.96, 9.9, 6.74], [3.21, 11.53, 4.93], [8.86, 2.42, 7.49], [8.09, 1.36, 4.25], [7.28, 11.21, 0.58], [6.02, 9.72, 2.09], [6.89, 7.16, 9.4], [7.26, 8.56, 11.65], [7.99, 11.66, 7.23], [0.13, 5.42, 10.84], [1.66, 11.2, 7.46], [1.07, 6.78, 8.84], [5.62, 9.44, 9.77], [6.47, 1.86, 8.43], [10.01, 11.51, 2.12], [10.95, 3.91, 6.98], [6.47, 2.75, 5.89], [5.12, 7.27, 2.49], [5.88, 11.03, 5.15], [6.93, 4.95, 7.8], [0.84, 4.98, 1.64], [4.66, 0.16, 9.12], [10.48, 2.8, 9.49], [4.05, 2.77, 8.84], [3.08, 9.81, 9.24], [1.82, 4.29, 9.07], [6.85, 8.25, 4.15], [5.01, 7.29, 11.24], [0.21, 6.77, 6.36], [10.44, 2.45, 1.95], [4.27, 10.86, 11.5], [1.13, 4.64, 4.28], [7.4, 4.88, 5.18], [5.77, 1.88, 2.75], [8.68, 9.27, 1.98], [4.28, 9.36, 4.03], [0.97, 7.04, 3.25], [5.14, 2.04, 0.03], [9.92, 5.8, 4.26], [1.74, 8.68, 7.2], [4.64, 4.68, 0.14], [2.76, 6.25, 6.89], [11.15, 9.22, 2.89], [11.27, 1.31, 7.46], [8.6, 1.0, 9.68], [4.29, 6.61, 4.78]], "Si": [[1.18, 1.06, 7.56], [0.41, 8.08, 2.13], [6.04, 6.15, 8.45], [2.57, 2.92, 9.47], [4.41, 10.42, 5.27], [4.25, 6.14, 6.31], [3.29, 1.36, 5.63], [4.91, 1.51, 8.3], [4.03, 3.19, 0.34], [9.34, 3.49, 1.36], [9.63, 1.9, 10.57], [1.55, 5.52, 3.0], [1.42, 5.63, 9.9], [4.28, 5.91, 10.83], [6.45, 4.29, 6.37], [6.2, 8.12, 10.51], [7.37, 9.7, 1.12], [5.58, 8.63, 3.28], [10.92, 0.98, 1.41], [9.77, 10.1, 2.87], [4.38, 10.47, 9.93], [1.44, 7.11, 7.31], [4.56, 5.94, 3.3], [2.62, 9.91, 7.68], [7.96, 1.28, 8.21], [11.38, 5.64, 0.7], [4.15, 1.98, 2.89], [10.42, 2.68, 7.85]], "Zr": [[7.02, 3.02, 3.94], [7.83, 11.44, 5.27], [11.28, 5.16, 5.44], [5.47, 0.34, 0.93]]}}, "density": {"method": "The volume that VASP's r²SCAN+rVV10 gave after the learned potential's quench.", "known_error": "It was 4% from the measured density (root mean square) in 45 oxide glasses and dense films.", "g_per_cm3": 2.61}, "thermal_conductivity": {"method": "Calculated by the harmonic theory of Allen and Feldman, in r²SCAN+rVV10 without spin, by our plane-wave PAW DFT code. That relaxed the cell's atoms again at its volume, to 0.003 eV/Å, and found its force constants by perturbation theory, at 500 eV and Γ. They were interpolated to 4×4×4 wavevectors, with the long-ranged forces of the Born charges. A mode's diffusivity sums its couplings to the others by the heat flux, and we gave that sum's delta function a Gaussian's standard deviation of 1.4 meV, which is four spacings of the lower half of the modes. The modes have Bose–Einstein statistics, and the structure is frozen at every temperature. Anharmonicity, the long free paths of sound waves, any electrons' heat and a film's interfaces are left out.", "known_error": "It usually reads low, and it failed its check on films. For about 55 bulk oxide glasses at room temperature, it gave a median 0.8 of the measured value, and 0.65 to 1.1 for eight in ten. About a quarter of those were measured as diffusivities, which we multiplied by our own heat capacities. For 19 oxide and nitride films the median was 0.8 too, but that range was 0.5 to 1.6, and it predicted the changes between one laboratory's films no better than assuming none. In–Zn and In–Ga–Zn oxides read 0.45 to 0.75, and no oxide of Hf or Zr could be checked. Other temperatures are nearly unchecked, and the cold values can be much lower still, as Si₃N₄'s was at 100 K.", "at_300_k_w_per_m_k": 0.689, "along_x_y_and_z_at_300_k_w_per_m_k": [0.55, 0.761, 0.756], "by_temperature_w_per_m_k": {"100 K": 0.373, "150 K": 0.495, "200 K": 0.579, "250 K": 0.641, "300 K": 0.689, "400 K": 0.757, "500 K": 0.8, "600 K": 0.829}}, "dielectric_response": {"method": "Perturbation theory in r²SCAN+rVV10 by our DFT code, on a shifted 2×2×2 mesh, with the ions' part from the harmonic modes at Γ. One soft mode can dominate that part in a cell.", "known_error": "These weren't themselves checked against measurements. In 356 oxide cells both constants were a median 2% above those of a method in VASP, whose static constant erred by about 25% against measured oxides. That one was 1.6 to 1.8 times too high for five of nine films with much La or Zr, and only 0.4 to 0.6 of the four highest measured constants, those of Nb₂O₅, SrTa₂O₆, LaLuO₃ and a bismuth borate.", "electronic_dielectric_constant": 2.34, "static_dielectric_constant": 5.42, "mean_born_charges_e": {"La": 3.8, "O": -1.7, "Si": 3.22, "Zr": 4.11}}, "run_times": ["r²SCAN+rVV10 relaxation, perturbation theory with a field and Allen–Feldman sums in our DFT code (101 atoms): 512 s on 16 vCPUs (AMD EPYC)."]}